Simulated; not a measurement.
{"formula": "Y6AuC3", "space_group": "P2_1/m", "property": "relaxed structure and formation energy", "method": {"name": "r²SCAN", "program": "dft", "known_error": "On alloys and other crystals with few anions or none in our tests, it missed measured formation enthalpies by 0.05 eV per atom and volumes by 1.5% on average. Its competing phases and elements may have used any of our builds. Put on one zero, their energies agreed within 0.13 meV per atom in nine of ten, but about one magnetic run in fifty ended in another state."}, "notes": ["A learned potential took the relaxation's first steps, and DFT finished it. No distortion of lower symmetry was looked for, except any that an order of spins or orbitals brings, so the crystal may be unstable against one.", "The values with spin–orbit coupling rest on a further run, with no atom moved and the spins started along c. All the others leave it out.", "The hull is built from a list of measured and predicted phases of these elements, in the same method. Most of those were relaxed by a learned potential and then loosely by DFT, which in a few left the potential's cell as it was.", "In our tests the cohesive energies of 22 transition metals missed by 0.4 eV per atom on average, and a compound carries its elements' errors in proportion.", "The states at the Fermi level are averaged over about 0.1 eV.", "A label such as Y1 counts that element's sites, in the structure's order.", "The formation energy is relative to hcp Y (ferromagnetic in r²SCAN, unlike the real metal; the moments lower that metal by about 40 meV per Y atom), fcc Au and graphite.", "Our list of phases has no other structure of this formula, so none was compared."], "caution": "Some of these results are doubtful; see the notes after them.", "structure": {"cell": {"a": 10.849, "b": 3.654, "c": 11.392, "beta": 108.92}, "sites": [["Y", "2e", 0.0368, 0.25, 0.376], ["Y", "2e", 0.2543, 0.25, 0.6705], ["Y", "2e", 0.4422, 0.25, 0.2341], ["Y", "2e", 0.639, 0.25, 0.0525], ["Y", "2e", 0.6799, 0.25, 0.5674], ["Y", "2e", 0.8615, 0.25, 0.8687], ["Au", "2e", 0.1339, 0.25, 0.8912], ["C", "2e", 0.2363, 0.25, 0.2859], ["C", "2e", 0.4647, 0.25, 0.8532], ["C", "2e", 0.8464, 0.25, 0.467]], "relaxed_in": "r²SCAN", "before_relaxation": {"source": "a calculated one from the Alexandria database", "space_group": "P2_1/m", "cell": {"a": 10.903, "b": 3.65, "c": 11.43, "beta": 108.7}, "sites": [["Y", "2e", 0.0369, 0.25, 0.3773], ["Y", "2e", 0.255, 0.25, 0.6698], ["Y", "2e", 0.4434, 0.25, 0.2351], ["Y", "2e", 0.6377, 0.25, 0.0516], ["Y", "2e", 0.6796, 0.25, 0.5669], ["Y", "2e", 0.8598, 0.25, 0.8675], ["Au", "2e", 0.1318, 0.25, 0.8893], ["C", "2e", 0.2363, 0.25, 0.2848], ["C", "2e", 0.4624, 0.25, 0.8536], ["C", "2e", 0.8473, 0.25, 0.4683]]}}, "values": {"formation_energy_eV_per_atom": -0.486, "energy_above_hull_meV_per_atom": 50, "cohesive_energy_eV_per_atom": 5.58, "band_gap_eV": 0.0, "states_at_fermi_level_per_eV_per_atom": 0.54, "unenhanced_sommerfeld_coefficient_mJ_per_K2_per_mol_of_atoms": 1.26, "density_g_per_cm3": 5.96, "volume_Å3_per_atom": 21.36, "magnetic_order": "ferromagnetic", "kind_of_order_is_decided_in_this_method": true, "net_moment_μB_per_formula_unit": 0.48, "formation_energy_with_spin_orbit_eV_per_atom": -0.492, "band_gap_with_spin_orbit_eV": 0.0, "states_at_fermi_level_with_spin_orbit_per_eV_per_atom": 0.55, "dimensions_of_bonding": 3, "is_polar": false, "nearest_neighbours_Å": {"Y–C": 2.42, "Y–Au": 2.88}, "neighbours": {"Y1": "4 C (2 at 2.58, 1 at 2.59 and 1 at 2.68 Å), 9 Y at 3.42 to 3.66 Å and 2 Au at 3.52 Å", "Y2": "3 C (2 at 2.42 and 1 at 2.54 Å), 1 Au at 3.19 Å and 11 Y at 3.42 to 3.65 Å", "Y3": "3 C (2 at 2.45 and 1 at 2.49 Å) and 11 Y at 3.42 to 3.65 Å", "Y4": "3 C (1 at 2.44 and 2 at 2.56 Å), 2 Au at 2.97 Å and 10 Y at 3.39 to 3.67 Å", "Y5": "3 C (1 at 2.43 and 2 at 2.44 Å) and 9 Y at 3.36 to 3.65 Å", "Y6": "2 C at 2.52 Å (93° apart), 3 Au (1 at 2.88 and 2 at 3.28 Å) and 6 Y at 3.36 to 3.67 Å", "Au": "8 Y at 2.88 to 3.52 Å", "C1, C2 and C3": "6 Y at 2.42 to 2.68 Å [CY₆ octahedron, angles 85 to 98°]"}, "shortest_distances_of_other_pairs_Å": {"Au–Au": 3.65}, "lowest_mixture_of_other_formulas": [{"formula": "Y3AuC", "space_group": "Pnma", "share_of_atoms": 0.5, "formation_energy_eV_per_atom": -0.637, "structure_is_by_analogy": true}, {"formula": "Y2C", "space_group": "R-3m", "share_of_atoms": 0.36, "formation_energy_eV_per_atom": -0.418, "structure_is_from": "the Materials Project"}, {"formula": "Y3C4", "space_group": "P4/mnc", "share_of_atoms": 0.14, "formation_energy_eV_per_atom": -0.475, "structure_is_from": "the Materials Project"}], "energy_above_that_mixture_meV_per_atom": 50}, "notes_on_the_results": {"notes": ["Through its 2 to 4 C, each Y shares edges with 1 to 5 Y, and corners with 8 to 13 Y (Y–C–Y 87 to 177°). That count leaves out Au.", "DFT often gives a metal weak moments that the real one lacks, so this one's may not be real."]}, "run_times": {"relaxation_and_ground_state": ["The learned potential PET-MAD, first guess at the structure, which DFT may not use (20 atoms): 12 s on 4 vCPUs (Intel Xeon).", "r²SCAN single point, 15 runs (20 atoms): from 10 s (108 k-points, light settings) to 78 s (210 k-points, spin-polarised) on 16 vCPUs (AMD EPYC), summing to 8.2 min.", "r²SCAN relaxation, 3 runs (20 atoms, 90 k-points): from 20 s (8 steps) to 93 s (spin-polarised, 6 steps) on 16 vCPUs (AMD EPYC), summing to 3.1 min.", "r²SCAN single point with band energies (20 atoms, 210 k-points, bands at 179 k-points, spin-polarised): 85 s on 16 vCPUs (AMD EPYC).", "r²SCAN single point with density of states (20 atoms, 48 k-points, 384-point k-mesh for the density of states, spin-polarised): 32 s on 16 vCPUs (AMD EPYC).", "r²SCAN+SOC single point with density of states (20 atoms, 48 k-points, 384-point k-mesh for the density of states): 2.1 min on 16 vCPUs (AMD EPYC).", "Together these used 4.1 vCPU-hours."]}}